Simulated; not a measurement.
{"formula": "Cu2Te2O5Cl2", "space_group": "P-4", "property": "magnetic ground state among collinear orders", "method": {"name": "r²SCAN+U (U = 3 eV on Cu)", "program": "dft", "known_error": "It can choose the wrong order, or give one to a crystal that really has none, and on three antiferromagnets of divalent Cu in our tests, r²SCAN with a U made the strongest coupling 1.3 to 1.9 times the measured one. Its competing phases and elements may have used one too. Put on one zero, their energies agreed within 0.13 meV per atom in nine of ten, but about one magnetic run in fifty ended in another state."}, "notes": ["The moments are spins alone, and a site's is that within a sphere whose radius is about 0.4 of its atom's shortest bond.", "A label such as O2 counts that element's sites, in the structure's order.", "The values with spin–orbit coupling rest on a further run, with no atom moved and the spins started along c. All the others leave it out.", "In our tests on ten oxides and oxychlorides of divalent Cu, the gap in r²SCAN with a U missed measured ones by 0.4 eV on average, and was from 1.0 too narrow to 0.4 too wide."], "caution": "Some of these results are doubtful; see the notes after them.", "structure": {"cell": {"a": 7.697, "c": 6.335}, "sites": [["Cu", "4h", 0.0426, 0.2273, 0.1549], ["Te", "4h", 0.1448, 0.3251, 0.6389], ["Cl", "4h", 0.2696, 0.405, 0.185], ["O", "2g", 0, 0.5, 0.7724], ["O", "4h", 0.0306, 0.7339, 0.4449], ["O", "4h", 0.0783, 0.1678, 0.857]], "relaxed_in": "r²SCAN+U (U = 3 eV on Cu)", "starting_structure": "a measured one from the Crystallography Open Database"}, "values": {"magnetic_order": "antiferromagnetic", "kind_of_order_is_decided_in_this_method": true, "net_moment_μB_per_formula_unit": 0.0, "site_moments_μB": {"Cu": [0.68, -0.68], "Cl": [0.07, -0.07], "O2": [0.07, -0.07], "O3": [0.11, -0.11, 0.0]}, "with_spin_orbit": {"sizes_of_spin_moments_μB": {"Cu": 0.68}}, "without_it_on_the_same_k_points": {"sizes_of_spin_moments_μB": {"Cu": 0.68}}, "list_of_orders": [{"order": "the ground state's order (spins opposed in half of the Cu–Cu pairs at 3.19 Å, all at 4.25 Å and half at 5.04 Å)", "energy_meV_per_magnetic_atom": -2.6}, {"order": "spins opposed in all of the Cu–Cu pairs at 3.19 Å, all at 4.25 Å and none at 5.04 Å", "energy_meV_per_magnetic_atom": -2.3}, {"order": "spins opposed in half of the Cu–Cu pairs at 3.19 Å, none at 4.25 Å and half at 5.04 Å", "energy_meV_per_magnetic_atom": -2.1}, {"order": "spins opposed in none of the Cu–Cu pairs at 3.19 Å, all at 4.25 Å and all at 5.04 Å", "energy_meV_per_magnetic_atom": -2.0}, {"order": "parallel spins", "energy_meV_per_magnetic_atom": 0}]}, "ground_state": {"method": "r²SCAN+U", "program": "dft", "energy_above_hull_meV_per_atom": 0}, "notes_on_the_results": {"notes": ["By their coarse meshes of k-points, the list's energies can be several meV off.", "Spins are opposed in half of the Cu–Cu pairs at 3.19 Å and in all at 3.56 Å.", "This is the lowest state found from 14 collinear starts. The list's distances and energies, per Cu, are from rougher runs with fewer k-points, on the structure relaxed from parallel spins. With the full k-points, and relaxed only where that promised a gain, this state lies 2.6 meV per Cu below parallel spins. Relaxing this order promised next to no gain, so its structure is the one to which the parallel start relaxed. The list leaves out further states, from −1.8 up.", "The electrons with a U may settle in several states, and this is the lowest that a search found in this cell."]}}